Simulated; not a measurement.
{"formula": "La2Ni4InSb3", "space_group": "P-4m2", "property": "relaxed structure and formation energy", "method": {"name": "r²SCAN", "program": "dft", "known_error": "On compounds other than oxides and halides in our tests, it missed measured formation enthalpies by 0.06 eV per atom and volumes by 1.6% on average. Its competing phases and elements may have used any of our builds. Put on one zero, their energies agreed within 0.13 meV per atom in nine of ten, but about one magnetic run in fifty ended in another state."}, "notes": ["A learned potential took the relaxation's first steps, and DFT finished it. No distortion of lower symmetry was looked for, except any that an order of spins or orbitals brings, so the crystal may be unstable against one.", "The values with spin–orbit coupling rest on a further run, with no atom moved. All the others leave it out.", "The hull is built from a list of measured and predicted phases of these elements, in the same method. Most of those were relaxed by a learned potential and then loosely by DFT, which in a few left the potential's cell as it was.", "In our tests the cohesive energies of 22 transition metals missed by 0.4 eV per atom on average, and a compound carries its elements' errors in proportion.", "The states at the Fermi level are averaged over about 0.1 eV.", "A label such as Ni1 counts that element's sites, in the structure's order.", "Our list of phases has no other structure of this formula, so none was compared."], "values": {"formation_energy_eV_per_atom": -0.715, "energy_above_hull_meV_per_atom": 8, "cohesive_energy_eV_per_atom": 4.37, "band_gap_eV": 0.0, "states_at_fermi_level_per_eV_per_atom": 0.48, "unenhanced_sommerfeld_coefficient_mJ_per_K2_per_mol_of_atoms": 1.14, "density_g_per_cm3": 8.21, "volume_Å3_per_atom": 20.09, "magnetic_order": "none", "formation_energy_with_spin_orbit_eV_per_atom": -0.714, "band_gap_with_spin_orbit_eV": 0.0, "states_at_fermi_level_with_spin_orbit_per_eV_per_atom": 0.49, "dimensions_of_bonding": 3, "is_polar": false, "nearest_neighbours_Å": {"Ni–Sb": 2.51, "Ni–In": 2.58, "La–Ni": 3.3}, "neighbours": {"La": "8 Ni (4 at 3.30 and 4 at 3.41 Å), 6 Sb (4 at 3.33 and 2 at 3.48 Å) and 2 In at 3.48 Å [1 more Sb at 3.74 Å]", "Ni1 and Ni2": "4 Sb at 2.56 Å, 4 Ni at 3.13 Å and 4 La at 3.30 Å", "Ni3": "3 Sb (1 at 2.51 and 2 at 2.58 Å), 2 In at 2.58 Å and 4 La at 3.41 Å", "In": "4 Ni at 2.58 Å, 4 Sb at 3.13 Å and 4 La at 3.48 Å [distorted cuboctahedron]", "Sb1": "4 Ni at 2.58 Å, 4 In at 3.13 Å and 4 La at 3.48 Å [distorted cuboctahedron]", "Sb2": "5 Ni (1 at 2.51 and 4 at 2.56 Å) and 4 La at 3.33 Å [1 more La at 3.74 Å]"}, "lowest_mixture_of_other_formulas": [{"formula": "LaNi2Sb2", "space_group": "P4/nmm", "share_of_atoms": 0.455, "formation_energy_eV_per_atom": -0.742, "structure_is_by_analogy": true}, {"formula": "LaSb", "space_group": "Fm-3m", "share_of_atoms": 0.218, "formation_energy_eV_per_atom": -1.534, "structure_is_from": "the Materials Project"}, {"formula": "Ni12In11Sb", "space_group": "Pmm2", "share_of_atoms": 0.218, "formation_energy_eV_per_atom": -0.232, "structure_is_from": "our own calculations"}, {"formula": "Ni", "share_of_atoms": 0.109}], "energy_above_that_mixture_meV_per_atom": 8}, "structure": {"cell": {"a": 4.422, "c": 10.271}, "sites": [["La", "2g", 0, 0.5, 0.2379], ["Ni", "1a", 0, 0, 0], ["Ni", "1b", 0.5, 0.5, 0], ["Ni", "2g", 0, 0.5, 0.6293], ["In", "1c", 0.5, 0.5, 0.5], ["Sb", "1d", 0, 0, 0.5], ["Sb", "2g", 0, 0.5, 0.874]], "relaxed_in": "r²SCAN", "before_relaxation": {"source": "a calculated one from the Alexandria database", "space_group": "P-4m2", "cell": {"a": 4.455, "c": 10.3}, "sites": [["La", "2g", 0, 0.5, 0.2366], ["Ni", "1a", 0, 0, 0], ["Ni", "1b", 0.5, 0.5, 0], ["Ni", "2g", 0, 0.5, 0.6297], ["In", "1c", 0.5, 0.5, 0.5], ["Sb", "1d", 0, 0, 0.5], ["Sb", "2g", 0, 0.5, 0.8736]]}}, "notes_on_the_results": {"notes": ["The formation energy is relative to double hcp La, ferromagnetic fcc Ni, tetragonal In and rhombohedral Sb.", "The relaxed crystal is itself among the listed phases, one from Alexandria.", "No lower state came from starting with parallel or opposed spins."]}, "run_times": {"relaxation_and_ground_state": ["The learned potential PET-OMat, first guess at the structure, which DFT may not use (10 atoms): 8 s on 4 vCPUs (AMD EPYC).", "r²SCAN single point, 12 runs (10 atoms): from 13 s (192 k-points, light settings) to 36 s (192 k-points, spin-polarised, light settings) on 4 vCPUs (AMD EPYC), summing to 5.0 min.", "r²SCAN single point, 2 runs (20 atoms, spin-polarised, light settings): 18 s (98 k-points) and 31 s (128 k-points) on 16 vCPUs (AMD EPYC).", "r²SCAN relaxation (10 atoms, 196 k-points, 5 steps): 8 s on 16 vCPUs (AMD EPYC).", "r²SCAN single point with band energies (10 atoms, 256 k-points, bands at 115 k-points): 15 s on 16 vCPUs (AMD EPYC).", "r²SCAN single point with density of states (10 atoms, 147 k-points, 1,176-point k-mesh for the density of states): 11 s on 16 vCPUs (AMD EPYC).", "r²SCAN+SOC single point with density of states (10 atoms, 147 k-points, 1,176-point k-mesh for the density of states): 45 s on 16 vCPUs (AMD EPYC).", "Together these used 55 vCPU-minutes."]}}